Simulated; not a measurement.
{"formula": "SrMnAuP", "space_group": "P4/nmm", "property": "magnetocrystalline anisotropy and orbital moments", "method": {"name": "r²SCAN with spin–orbit coupling, in the projected form, by second variation, summed by tetrahedra", "program": "dft", "known_error": "On 20 ferromagnetic metals in our tests, given their measured structures and orders, it had the measured easy direction for 16 and the anisotropy constant within a factor of two for 10, but another order can reverse its sign. r²SCAN has no unique form for spins that can tilt. On 60 random magnets with small cells, in the DFT code but with smearing, older PAW data and coarser k-meshes, the spin–orbit part in its multicollinear form, which we trust less, differed from the projected form's by a median of 21%, and had the other sign for 6. In the projected form, second variation came within 10% of self-consistent runs for 56 of the 58 of those that had both."}, "notes": ["In the calculated order, spins are opposed in all of the Mn–Mn pairs at 2.80 Å and in none at 3.96 Å. The real crystal's pattern can be another.", "The anisotropy is for 0 K, and includes the dipolar energy. We haven't tested the orbital moments against measurements.", "The remaining notes are on the crystal's structure and ground state.", "r²SCAN can give a metal moments that are too large, or that the real one lacks, and can choose the wrong order."], "structure": {"origin_choice": 2, "cell": {"a": 3.957, "c": 11.072}, "sites": [["Sr", "2c", 0.25, 0.25, 0.2699], ["Mn", "2a", 0.75, 0.25, 0], ["Au", "2b", 0.75, 0.25, 0.5], ["P", "2c", 0.25, 0.25, 0.8721]], "relaxed_in": "r²SCAN", "starting_structure": "a calculated one from the Alexandria database"}, "values": {"anisotropy_constant_MJ_per_m3": 0.17, "anisotropy_energy_meV_per_magnetic_atom": 0.089, "easy_axis": "c", "direction_is_clear_of_the_k_point_error": true, "orbital_moments_μB": {"spins along c": {"Mn": 0.009}, "spins along a": {"Mn": 0.011}}}, "ground_state": {"method": "r²SCAN", "program": "dft", "energy_above_hull_meV_per_atom": 61, "magnetic_order": "antiferromagnetic"}, "notes_on_the_results": {"notes": ["Spin–orbit coupling is added to the collinear state by second variation. In r²SCAN the spin moments within atomic spheres are Mn ±3.61 μB.", "The easy axis is c. Spins at right angles to it, along a, cost 0.089 meV per magnetic atom more, so K = 0.165 MJ/m³, to within about 0.005 from the k-points and how they are summed.", "In meV per magnetic atom, the energy along a less that along c is made of +0.026 from spin–orbit coupling in second variation with smearing, −0.005 from removing the smearing and +0.069 from the dipolar fields between the atoms (without a sample's shape). Half the change in each element's spin–orbit energy is Sr −0.004, Mn +0.028, Au −0.002, P +0.003. That splits what two elements cause together equally between them, and would add up to the first part if second order were exact.", "Orbital moments are means over a site's atoms, projected on orthogonalised (Löwdin) atomic orbitals, in second variation, and positive where parallel to the atom's spin.", "The dipolar part is summed over the spin density of the run without spin–orbit coupling. It leaves out each atom's field on itself, taking an atom to be all the points that lie nearest to it. With touching spheres as the atoms, it would be +0.071 meV per magnetic atom, in place of +0.069.", "In its projected form, r²SCAN sees the spin density only along the direction that is being tested, so a tilt of the spins away from that direction has no exchange field.", "The finest k-mesh has 1,296 points. The directions' energies are summed on it by tetrahedra, which have no smearing but converge more slowly with the k-mesh. The density, the spin and orbital moments and the elements' shares have a Gaussian smearing of 0.1 eV. The PAW data and the cutoff, of 528 eV, are the defaults of the DFT code."]}, "run_times": {"this_property": ["r²SCAN single point (16 atoms, 162 k-points, spin-polarised): 26 s on 8 vCPUs (Intel Xeon).", "NumPy and SciPy, dipolar sum over the spin density: 9 s on 8 vCPUs (Intel Xeon).", "r²SCAN single point with force-theorem magnetic anisotropy, continued from the converged state, 2 runs (16 atoms, 162 k-points, spin-polarised): 90 s and 5.0 min (1,296-point k-mesh for the non-self-consistent bands) on 8 vCPUs (Intel Xeon).", "Together these used 57 vCPU-minutes."]}}